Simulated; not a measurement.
{"material": "amorphous SiO₂/largely crystalline HfO₂ with an oxide layer of 50% P and 50% Y", "family": "dipole layers between amorphous silica and largely crystalline hafnia", "design": {"dopant": "P", "codopant": "Y", "share": 50}, "added_cations_1e14_per_cm2": {"P": 3.63, "Y": 3.63}, "method": "Learned potentials made this structure. NEP89 quenched the two films, and PET-MAD relaxed them, and then, with every mass set to 25 u, melted the middle of the stack at 5000 K, held it at 3200 K for 4.5 ps, cooled it to 1400 K in 9 ps and then to 100 K, and relaxed it. r²SCAN at 500 eV (PAW, Γ point, dipole correction) then relaxed it for up to 12 steps, towards 0.12 eV/Å. Atoms tagged 0 stayed where the potentials put them, and those tagged 2 moved as one body. A threshold shift is the vacuum step of a blank, which is the same stack with a layer of HfO₂, less this stack's. In trials with P alone, no chain of bonds joined the silica to the hafnia in 3 of 16 cells. The shift of such a cell is that of two separate faces with the oxide between them, and not of a bonded gate stack.", "check_against_measurements": "This method missed its check: for six elements, differences between mean shifts were 0.32 V off, where 0.25 was allowed and predicting no change gives 0.44. That supports a large change's direction, and not its size. The other quantities are unchecked. No measured shift was compared for P. Measured with Y alone, in other stacks: −0.14 V for 0.1 nm of its oxide, and −0.22 V for 0.7 nm (Zheng et al., IEEE Transactions on Electron Devices, 2022).", "limits": "There is no silicon channel, gate metal or fixed charge, and the layer was put at the interface by hand. The potentials have no explicit long-range electrostatics. PET-MAD's energies favour large dipoles more than r²SCAN's do, so it probably exaggerates differences between layers. The slab's free faces can set its gap.", "note": "This is one small glass. Its step scatters by about 0.8 V from glass to glass, so only the mean of many is a prediction. A state's shares are as the DFT code divides it among the atoms, and another division would give other shares.", "caution": "Some of these results are doubtful; see the notes after them.", "zero_of_the_shifts": "The blank only adds HfO₂ to HfO₂, which should shift nothing, yet its vacuum step lies 0.26 ± 0.05 V from that of the stack with no layer, for an unknown cause. So the zero of these shifts is unsure by about that much, and those from the blank were mostly more negative than the measured ones.", "threshold_shift_of_all_cells_V": {"mean": -0.352, "standard_error": 0.103, "cells": 126, "mean_from_the_stack_with_no_layer": -0.091}, "r2SCAN": {"vacuum_step_hafnia_less_silica_eV": -1.064, "slab_gap_eV": 4.342, "highest_filled_state_shares": {"O": 0.95, "Si": 0.0, "Hf": 0.03, "Y": 0.01, "P": 0.01}, "lowest_empty_state_shares": {"O": 0.4, "Si": 0.0, "Hf": 0.59, "Y": 0.01, "P": 0.0}, "threshold_shift_V": 0.18, "largest_force_left_eV_per_angstrom": 0.127, "dopants": {"P": {"effective_coordination_number": 3.95, "oxygen_bond_angstrom": 1.547, "share_of_its_oxygens_on_Si": 0.0, "share_of_its_oxygens_on_Hf": 0.44}, "Y": {"effective_coordination_number": 5.53, "oxygen_bond_angstrom": 2.314, "share_of_its_oxygens_on_Si": 0.05, "share_of_its_oxygens_on_Hf": 0.55}}, "Si_O_Si_bridges": 48, "oxygens_on_one_Si": 0, "O_O_bonds": 0}, "structure_from_the_learned_potentials": {"cell_angstrom": [10.5, 10.5, 30.0], "elements": "O Si O O O O Si O O O Si O O Si O O Si Si Si O O Si O O O Si Si O Si O O O Si O O Si Si O O Si O Si O Si O O O O Si Si O O Si O O Si O O Si O O O O O O O Si O O O Si O O O Hf O O O O O Hf O O Hf O O Hf O O O Hf O O O Hf O O O Hf O Hf O O O O O O O O O O O Hf O O Hf Hf Hf O O Hf O O Hf Hf Hf Hf Hf Hf Hf O O O Hf Hf Hf O O O O O O Hf O O O Y P O O P Y O O P O O P O O O O O O Y O Y O", "tags": "010010001011001101110100101100110100100110001000000100100001011101101111112212221112112212212112212111222112122222112122222121222111111121111212111111111111111111111111", "positions_angstrom": [[7.891, 5.193, 6.443], [9.342, 1.793, 10.509], [6.822, 0.282, 8.172], [1.609, 0.13, 8.123], [1.865, 1.579, 10.41], [0.536, 1.276, 6.002], [8.693, 3.921, 7.107], [8.406, 7.182, 8.144], [3.508, 9.011, 12.107], [0.491, 7.145, 8.036], [8.82, 4.684, 10.219], [7.816, 1.708, 9.99], [2.058, 3.404, 5.493], [9.74, 7.282, 9.083], [9.684, 6.091, 10.228], [7.074, 8.931, 10.04], [4.563, 2.6, 8.381], [2.374, 7.998, 11.531], [3.268, 5.114, 11.605], [7.3, 5.007, 10.716], [5.439, 8.671, 7.876], [9.968, 9.349, 11.308], [3.94, 5.146, 5.354], [1.858, 6.798, 5.763], [3.019, 5.241, 10.002], [4.308, 0.776, 6.053], [6.03, 5.968, 11.066], [0.912, 8.713, 11.807], [6.03, 9.64, 9.026], [7.02, 7.79, 5.97], [6.027, 9.781, 12.288], [3.943, 1.107, 12.009], [7.302, 1.797, 8.439], [9.849, 8.734, 9.802], [4.41, 7.724, 5.608], [0.564, 7.515, 6.44], [7.101, 8.711, 11.656], [9.622, 7.086, 5.812], [4.414, 2.258, 5.304], [3.168, 2.24, 11.133], [9.825, 0.503, 11.414], [1.221, 1.483, 8.925], [6.127, 2.892, 8.479], [3.434, 6.524, 6.09], [4.875, 5.191, 11.922], [3.928, 3.719, 7.427], [5.436, 10.142, 5.695], [4.317, 1.161, 7.644], [8.194, 6.815, 6.564], [3.628, 3.622, 5.838], [8.135, 2.38, 7.155], [3.2, 7.471, 17.974], [0.884, 2.815, 6.422], [3.536, 6.479, 7.7], [10.136, 1.548, 9.128], [1.424, 10.497, 6.501], [8.848, 4.271, 8.668], [2.868, 0.084, 5.765], [5.616, 8.594, 6.259], [9.47, 3.373, 11.02], [0.703, 9.109, 6.182], [6.596, 7.202, 11.954], [2.801, 3.591, 11.993], [4.822, 10.159, 10.001], [10.112, 3.799, 6.334], [4.085, 2.674, 9.895], [3.653, 6.558, 9.284], [1.507, 2.741, 7.938], [5.231, 6.569, 9.762], [8.649, 8.851, 12.147], [4.571, 10.146, 11.62], [2.782, 7.784, 9.955], [4.85, 7.483, 15.765], [10.091, 8.685, 20.783], [10.115, 0.666, 23.167], [8.368, 10.05, 22.88], [8.467, 0.984, 18.935], [6.616, 9.728, 24.691], [8.366, 7.327, 22.688], [8.363, 2.077, 22.68], [10.261, 4.885, 19.501], [0.816, 1.153, 15.826], [7.365, 1.978, 16.308], [4.865, 8.581, 24.269], [6.714, 6.776, 17.436], [10.402, 9.806, 17.195], [1.364, 8.582, 24.272], [1.364, 4.804, 22.882], [8.446, 8.96, 18.86], [4.864, 10.051, 22.877], [8.364, 3.328, 24.266], [4.773, 2.257, 16.281], [8.365, 4.802, 22.88], [10.071, 6.173, 21.088], [8.392, 7.56, 20.575], [3.116, 2.035, 24.636], [3.119, 7.287, 24.645], [8.639, 6.268, 18.964], [6.615, 5.916, 23.171], [0.632, 1.555, 18.761], [10.148, 10.21, 19.341], [1.616, 4.061, 19.88], [4.862, 4.803, 22.881], [6.612, 7.288, 24.639], [6.614, 2.036, 24.634], [3.09, 6.145, 21.041], [0.534, 4.051, 17.402], [4.861, 7.328, 22.685], [3.136, 4.9, 17.07], [4.862, 2.077, 22.68], [10.111, 2.034, 24.639], [1.364, 10.052, 22.879], [3.114, 0.666, 23.165], [1.361, 7.33, 22.69], [3.428, 8.538, 20.506], [8.266, 2.372, 20.486], [8.366, 8.58, 24.271], [3.027, 5.277, 18.992], [3.113, 9.728, 24.692], [1.361, 2.079, 22.682], [4.863, 3.328, 24.266], [10.116, 9.727, 24.695], [10.112, 7.285, 24.648], [1.438, 7.68, 20.602], [10.114, 5.918, 23.174], [1.231, 2.235, 20.575], [1.363, 3.33, 24.268], [6.616, 0.665, 23.164], [3.113, 5.918, 23.173], [6.717, 10.237, 19.149], [10.111, 0.878, 21.045], [3.742, 3.11, 19.01], [6.72, 0.889, 20.926], [6.862, 5.012, 18.971], [4.962, 7.246, 20.669], [4.821, 1.985, 20.286], [6.614, 4.476, 24.694], [6.822, 6.131, 20.992], [4.978, 5.779, 19.279], [6.506, 3.45, 20.32], [1.175, 6.395, 19.081], [10.114, 4.475, 24.696], [3.383, 9.347, 18.605], [3.113, 4.476, 24.696], [7.211, 8.55, 15.905], [2.539, 6.482, 12.243], [8.866, 7.702, 17.091], [1.2, 10.255, 16.372], [4.695, 0.098, 19.504], [1.602, 9.041, 15.551], [6.103, 2.458, 17.011], [2.724, 6.798, 15.986], [2.485, 0.135, 17.241], [3.012, 1.326, 21.031], [6.009, 7.922, 16.635], [6.508, 8.614, 20.435], [1.476, 9.338, 19.329], [0.194, 4.814, 16.02], [5.521, 9.009, 17.704], [9.958, 3.429, 20.905], [6.034, 1.655, 18.355], [8.62, 3.698, 18.786], [10.363, 6.296, 16.378], [9.508, 3.993, 15.545], [2.758, 2.704, 17.027], [6.238, 3.955, 17.387], [9.45, 2.281, 17.064], [1.434, 4.878, 15.148]]}, "structure_after_r2SCAN": {"cell_angstrom": [10.5, 10.5, 30.0], "elements": "O Si O O O O Si O O O Si O O Si O O Si Si Si O O Si O O O Si Si O Si O O O Si O O Si Si O O Si O Si O Si O O O O Si Si O O Si O O Si O O Si O O O O O O O Si O O O Si O O O Hf O O O O O Hf O O Hf O O Hf O O O Hf O O O Hf O O O Hf O Hf O O O O O O O O O O O Hf O O Hf Hf Hf O O Hf O O Hf Hf Hf Hf Hf Hf Hf O O O Hf Hf Hf O O O O O O Hf O O O Y P O O P Y O O P O O P O O O O O O Y O Y O", "tags": "010010001011001101110100101100110100100110001000000100100001011101101111112212221112112212212112212111222112122222112122222121222111111121111212111111111111111111111111", "positions_angstrom": [[7.891, 5.193, 6.443], [9.344, 1.798, 10.509], [6.822, 0.282, 8.172], [1.609, 0.13, 8.123], [1.867, 1.58, 10.408], [0.536, 1.276, 6.002], [8.693, 3.921, 7.107], [8.406, 7.182, 8.144], [3.505, 9.022, 12.088], [0.491, 7.145, 8.036], [8.836, 4.682, 10.22], [7.82, 1.72, 9.985], [2.058, 3.404, 5.493], [9.74, 7.282, 9.083], [9.695, 6.094, 10.224], [7.069, 8.933, 10.046], [4.563, 2.6, 8.381], [2.384, 8.012, 11.51], [3.284, 5.088, 11.58], [7.314, 4.996, 10.713], [5.439, 8.671, 7.876], [9.96, 9.348, 11.284], [3.94, 5.146, 5.354], [1.858, 6.798, 5.763], [3.003, 5.238, 9.994], [4.308, 0.776, 6.053], [6.046, 5.955, 11.055], [0.912, 8.695, 11.728], [6.03, 9.64, 9.026], [7.02, 7.79, 5.97], [6.029, 9.788, 12.279], [3.948, 1.104, 12.003], [7.302, 1.797, 8.439], [9.816, 8.744, 9.778], [4.41, 7.724, 5.608], [0.564, 7.515, 6.44], [7.097, 8.707, 11.665], [9.622, 7.086, 5.812], [4.414, 2.258, 5.304], [3.173, 2.229, 11.13], [9.816, 0.493, 11.396], [1.221, 1.483, 8.925], [6.127, 2.892, 8.479], [3.434, 6.524, 6.09], [4.881, 5.176, 11.898], [3.928, 3.719, 7.427], [5.436, 10.142, 5.695], [4.317, 1.161, 7.644], [8.194, 6.815, 6.564], [3.628, 3.622, 5.838], [8.135, 2.38, 7.155], [2.935, 7.018, 16.918], [0.884, 2.815, 6.422], [3.536, 6.479, 7.7], [10.136, 1.544, 9.124], [1.424, 10.497, 6.501], [8.848, 4.271, 8.668], [2.868, 0.084, 5.765], [5.616, 8.594, 6.259], [9.496, 3.375, 11.0], [0.703, 9.109, 6.182], [6.599, 7.193, 11.932], [2.817, 3.58, 11.997], [4.817, 10.157, 9.994], [10.112, 3.799, 6.334], [4.083, 2.678, 9.894], [3.668, 6.542, 9.277], [1.507, 2.741, 7.938], [5.243, 6.531, 9.741], [8.656, 8.839, 12.147], [4.581, 10.15, 11.617], [2.804, 7.764, 9.952], [4.51, 7.142, 14.643], [9.748, 8.306, 19.687], [9.782, 0.309, 22.044], [8.034, 9.693, 21.757], [8.16, 0.591, 17.8], [6.282, 9.371, 23.568], [8.033, 6.969, 21.565], [8.03, 1.719, 21.557], [9.896, 4.509, 18.315], [0.452, 0.615, 14.661], [6.957, 1.58, 15.193], [4.531, 8.223, 23.146], [6.336, 6.438, 16.34], [10.028, 9.378, 16.119], [1.03, 8.225, 23.149], [1.03, 4.446, 21.759], [8.094, 8.585, 17.793], [4.531, 9.694, 21.754], [8.031, 2.97, 23.143], [4.359, 1.814, 15.282], [8.032, 4.444, 21.757], [9.772, 5.794, 19.942], [8.033, 7.186, 19.463], [2.782, 1.678, 23.513], [2.786, 6.929, 23.522], [8.255, 5.89, 17.881], [6.281, 5.558, 22.048], [0.386, 1.146, 17.624], [9.825, 9.807, 18.253], [1.25, 3.649, 18.603], [4.529, 4.446, 21.758], [6.278, 6.93, 23.516], [6.28, 1.678, 23.511], [2.721, 5.752, 19.899], [0.124, 3.571, 16.167], [4.527, 6.97, 21.562], [2.707, 4.441, 15.934], [4.529, 1.72, 21.557], [9.778, 1.677, 23.516], [1.031, 9.695, 21.756], [2.781, 0.309, 22.042], [1.028, 6.972, 21.567], [3.085, 8.154, 19.407], [7.942, 1.996, 19.343], [8.033, 8.222, 23.148], [2.701, 4.911, 17.836], [2.78, 9.371, 23.569], [1.028, 1.722, 21.559], [4.53, 2.97, 23.143], [9.783, 9.369, 23.572], [9.778, 6.927, 23.525], [1.07, 7.256, 19.464], [9.781, 5.56, 22.051], [0.897, 1.877, 19.45], [1.029, 2.972, 23.145], [6.283, 0.307, 22.041], [2.78, 5.56, 22.05], [6.367, 9.863, 18.04], [9.792, 0.523, 19.914], [3.443, 2.748, 17.952], [6.397, 0.508, 19.808], [6.514, 4.613, 17.845], [4.614, 6.849, 19.549], [4.499, 1.606, 19.202], [6.28, 4.118, 23.571], [6.47, 5.771, 19.898], [4.65, 5.348, 18.189], [6.198, 3.087, 19.234], [0.799, 6.018, 17.882], [9.78, 4.118, 23.573], [3.061, 8.925, 17.516], [2.779, 4.118, 23.573], [6.852, 8.223, 14.809], [2.568, 6.48, 12.268], [8.483, 7.347, 15.982], [0.837, 9.767, 15.292], [4.336, -0.264, 18.38], [1.214, 8.483, 14.559], [5.716, 2.066, 15.932], [2.406, 6.381, 14.858], [2.129, -0.332, 16.122], [2.673, 0.962, 19.922], [5.651, 7.578, 15.527], [6.131, 8.227, 19.302], [1.129, 8.894, 18.192], [-0.31, 4.344, 14.822], [5.158, 8.667, 16.587], [9.63, 3.071, 19.749], [5.735, 1.308, 17.306], [8.27, 3.297, 17.628], [9.444, 5.608, 15.296], [9.264, 3.309, 14.2], [2.325, 2.225, 16.092], [5.858, 3.574, 16.261], [9.081, 1.795, 15.879], [0.893, 4.814, 14.028]]}, "notes_on_the_results": {"known_limit": "The melt's height was fixed by an assumed volume for each oxide, mostly near its crystal's, so the added thickness largely repeats that input, and says little about which volumes suit a glass. Also, the blank's own HfO₂ opens about two Si–O–Si bridges a cell, and leaves about four more oxygens on one Si, so a gain in bridges against the blank needn't mean that a layer makes any. "}, "run_times": ["melt and quench of 2 cells with the learned potential PET-MAD, 64 runs (168 atoms): 2,067 to 4,628 s each on 4 vCPUs (AMD EPYC, Intel Xeon).", "r²SCAN relaxation, 128 runs (168 atoms): 126 to 1,154 s each on 16 vCPUs (AMD EPYC, Intel Xeon).", "HSE06 single point, 4 runs (168 atoms): 426 to 1,003 s each on 16 vCPUs (AMD EPYC, Intel Xeon)."]}